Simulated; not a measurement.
{"formula": "Sc2GeO5", "space_group": "C2/c", "property": "Seebeck coefficient against doping and temperature", "of": {"carriers": "holes"}, "method": {"name": "Boltzmann equation at a constant relaxation time, on r²SCAN's bands with spin–orbit coupling", "program": "The DFT code and BoltzTraP2 26.3.1", "known_error": "In our only tests with gaps over 1 eV in r²SCAN, on three oxides and TiCoSb, whose gaps reach 2.2 eV, it fell short of all 14 measured coefficients, typically by a third. Our checks add no k-points between the lines that a note describes, so a value can occasionally be off by several times what they show, above all where many bands cross near an edge, as in a supercell."}, "notes": ["Each mass is that of one parabolic band with as many holes and the same conductivity or Seebeck coefficient.", "While one sign of carrier conducts, the coefficient depends on how the relaxation time changes with energy, and not on its length. The second set of values has scattering in proportion to the density of states, which in doped crystals missed measurements by more, nearly always falling short, and sometimes had the wrong sign.", "The highest power factor is sought among the dopings of 10¹⁷ to 10²¹ per cm³ that give the coefficient the carriers' own sign, and leave the Fermi level within 0.5 eV of the gap.", "Doping only moves the Fermi level in the static crystal's bands, which is crude at 10²¹ per cm³. Phonon drag and polarons are left out, and whether the crystal can be so doped or so heated isn't calculated.", "The remaining notes are on the crystal's structure and ground state.", "The gap in r²SCAN is typically 20 to 30% too narrow, by our tests."], "caution": "Some of these results are doubtful; see the notes after them.", "values": {"net_doping_per_cm3": [1e+18, 1e+19, 1e+20, 1e+21], "seebeck_coefficient_microvolt_per_K": {"300 K": [671, 473, 275, 79], "600 K": [722, 524, 325, 125], "900 K": [758, 560, 361, 164]}, "seebeck_coefficient_with_scattering_by_density_of_states_microvolt_per_K": {"300 K": [638, 439, 244, 59], "600 K": [698, 500, 301, 102], "900 K": [734, 535, 336, 136]}, "seebeck_coefficient_by_axis_microvolt_per_K": {"best conducting": {"300 K": [673, 475, 277, 81], "600 K": [723, 524, 326, 125], "900 K": [755, 556, 358, 158]}, "second": {"300 K": [668, 470, 272, 70], "600 K": [718, 520, 321, 122], "900 K": [762, 564, 366, 172]}, "third": {"300 K": [647, 448, 252, null], "600 K": [725, 526, 329, 146], "900 K": [799, 601, 404, 221]}}, "conductivity_over_relaxation_time_1e18_per_ohm_m_s": {"300 K": [0.0094, 0.094, 0.93, 7.6], "600 K": [0.0066, 0.066, 0.64, 5.3], "900 K": [0.0044, 0.044, 0.44, 3.7]}, "conductivity_over_relaxation_time_by_axis_1e18_per_ohm_m_s": {"best conducting": {"300 K": [0.021, 0.21, 2.0, 17], "600 K": [0.015, 0.15, 1.4, 12], "900 K": [0.0098, 0.098, 0.96, 8.1]}, "second": {"300 K": [0.0066, 0.066, 0.65, 5.2], "600 K": [0.0045, 0.045, 0.44, 3.5], "900 K": [0.003, 0.03, 0.3, 2.5]}, "third": {"300 K": [0.00097, 0.0096, 0.092, 0.62], "600 K": [0.00061, 0.0061, 0.059, 0.47], "900 K": [0.00045, 0.0045, 0.044, 0.39]}}, "fermi_level_below_the_valence_band_top_eV": {"300 K": [-0.14, -0.08, -0.02, 0.07], "600 K": [-0.34, -0.22, -0.1, 0.04], "900 K": [-0.56, -0.39, -0.21, -0.01]}, "conductivity_mass_in_electron_masses": {"300 K": [3.0, 3.0, 3.0, 3.7], "600 K": [4.3, 4.3, 4.4, 5.4], "900 K": [6.4, 6.4, 6.5, 7.7]}, "seebeck_mass_in_electron_masses": {"300 K": [4.0, 4.0, 3.9, 2.7], "600 K": [2.9, 2.9, 2.9, 2.4], "900 K": [2.6, 2.6, 2.6, 2.3]}, "highest_power_factor_over_relaxation_time_1e10_W_per_m_K2_s": {"300 K": 8.9, "600 K": 10, "900 K": 10}, "doping_at_that_power_factor_per_cm3": {"300 K": 3e+20, "600 K": 4e+20, "900 K": 7e+20}, "seebeck_coefficient_at_that_power_factor_microvolt_per_K": {"300 K": 181, "600 K": 195, "900 K": 196}, "gap_of_these_bands_eV": 4.94}, "structure": {"cell": {"a": 10.918, "b": 10.491, "c": 10.655, "beta": 93.48}, "sites": [["Sc", "8f", 0.0113, 0.1405, 0.4299], ["Sc", "8f", 0.1548, 0.3512, 0.9382], ["Sc", "8f", 0.1767, 0.3152, 0.2454], ["Ge", "4e", 0, 0.8564, 0.25], ["Ge", "8f", 0.1674, 0.3938, 0.544], ["O", "4e", 0, 0.237, 0.25], ["O", "8f", 0.0128, 0.0482, 0.6149], ["O", "8f", 0.0319, 0.3065, 0.5466], ["O", "8f", 0.1366, 0.2305, 0.7805], ["O", "8f", 0.1537, 0.4557, 0.1135], ["O", "8f", 0.1663, 0.2026, 0.075], ["O", "8f", 0.1761, 0.4536, 0.3881], ["O", "8f", 0.1971, 0.1775, 0.3962]], "relaxed_in": "r²SCAN", "starting_structure": "a calculated one from the Materials Project"}, "ground_state": {"method": "r²SCAN", "program": "dft", "energy_above_hull_meV_per_atom": 0, "magnetic_order": "none"}, "notes_on_the_results": {"notes": ["The bands have a gap of 4.94 eV, against a gap of 4.94 eV without spin–orbit coupling.", "Within 0.3 eV of their top, the valence bands have maxima at the zone-boundary point k = (1, 0, 0) (one valley) and at the zone-boundary point k = (1, 0, −0.5) (one valley, 0.27 eV lower). Here k is in the reciprocal axes of the conventional cell. Valleys with a barrier of under 15 meV between them count as one. Where two bands cross, the interpolation can make the crossing look like a valley.", "The sums count the calculated bands' states within 1.2 eV of the band edges, with BoltzTraP2's limit on the Fermi function's argument (fd._FD_XMAX) set to 60. For the second set, our script finds the mean squared velocity at each energy in bins of 0.005 meV, on up to eight randomly shifted k-meshes.", "BoltzTraP2 interpolated the bands from 320 k-points that symmetry leaves distinct, and misses further points near the edges by about 1 meV. The crystal's lattice planes lie up to 10.6 Å apart, so each k-point near a band edge was put on a line of 12 across the zone, at right angles to those planes. As a check, the sums were repeated with lines of half as many, and with a Fourier series that is smoother from one line to the next, each time with other random shifts. That changes the given tables of Seebeck coefficients and conductivities by 4% or less, with a coefficient's size taken as at least 86 μV/K and at most 500. Any that it changes by over 5%, or doesn't give, is null, as is an axis's coefficient wherever its conductivity is. So is any mass or power factor that rests on one, or itself changes by over 10%, or whose best doping isn't settled.", "The values without an axis are for grains of all orientations side by side. In so low a symmetry the axes are the conductivity's principal ones, which are found anew at each doping and temperature. It can conduct under 5% as well along the third as it does at best, so the coefficient there is of little use.", "The remaining notes are on the crystal's structure and ground state.", "Learned potentials relaxed some other structures of this formula and put them higher, and DFT didn't calculate them, so one may still be lower."]}, "run_times": {"this_property": ["r²SCAN+SOC single point with band energies, 3 runs (48 atoms, 18 k-points): from 66 s (bands at 23 k-points) to 2.0 min (bands at 50 k-points) on 16 vCPUs (AMD EPYC), summing to 5.0 min.", "r²SCAN+SOC single point with band energies, 3 runs (48 atoms, 18 k-points): from 3.2 min to 6.8 min (both of those: bands at 77 k-points) on 16 vCPUs (Intel Xeon), summing to 15 min.", "BoltzTraP2, band interpolation and Boltzmann transport, 3 runs (48 atoms, 51 bands): from 36 s (164 irreducible k-points) to 41 s (320 irreducible k-points) on 4 vCPUs (AMD EPYC), summing to 1.9 min.", "BoltzTraP2, band interpolation and search for valleys (48 atoms, 51 bands, 96 irreducible k-points): 2 s on 4 vCPUs (AMD EPYC).", "Together these used 5.6 vCPU-hours."]}}